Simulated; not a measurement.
{"material": "amorphous SiO₂/largely crystalline HfO₂ with an oxide layer of 50% Dy and 50% Pr", "family": "dipole layers between amorphous silica and largely crystalline hafnia", "design": {"dopant": "Pr", "codopant": "Dy", "share": 50}, "added_cations_1e14_per_cm2": {"Dy": 3.63, "Pr": 3.63}, "method": "Learned potentials made this structure. NEP89 quenched the two films, and PET-MAD relaxed them, and then, with every mass set to 25 u, melted the middle of the stack at 5000 K, held it at 3200 K for 4.5 ps, cooled it to 1400 K in 9 ps and then to 100 K, and relaxed it. r²SCAN in our DFT code at 500 eV (PAW, Γ point, dipole correction) then relaxed it for up to 12 steps, towards 0.12 eV/Å. Atoms tagged 0 stayed where the potentials put them, and those tagged 2 moved as one body. The undoped stacks' and crystalline oxides' values were calculated beforehand in our DFT code, with the same PAW files. A threshold shift is the vacuum step of a blank, which is the same stack with a layer of HfO₂, less this stack's. The learned potential is poor for open 4f shells, so it melted Y in place of Dy, and only the DFT relaxation tells the two apart. There Dy is trivalent, with its 4f electrons held in the core, so their levels are left out of the gap. The learned potential is poor for open 4f shells, so it melted La in place of Pr, and only the DFT relaxation tells the two apart. There Pr is trivalent, with its 4f electrons held in the core, so their levels are left out of the gap.", "check_against_measurements": "This method missed its check: for six elements, differences between mean shifts were 0.32 V off, where 0.25 was allowed and predicting no change gives 0.44. That supports a large change's direction, and not its size. The other quantities are unchecked. Measured with Dy alone, in other stacks: about −0.25 V from a 1 nm cap, of which an unknown share reached the interface (Van Elshocht et al., Journal of Vacuum Science and Technology B 27, 209, 2009). No measured shift was compared for Pr.", "limits": "There is no silicon channel, gate metal or fixed charge, and the layer was put at the interface by hand. The potentials have no explicit long-range electrostatics. PET-MAD's energies favour large dipoles more than r²SCAN's do, so it probably exaggerates differences between layers. The slab's free faces can set its gap. The melt's height is fixed by an assumed volume for each oxide, which the added thickness mostly repeats.", "note": "This is one small glass. Its step scatters from glass to glass by 0.6 to 1.2 V, depending on the layer, so only the mean of many is a prediction. A state's shares are as our DFT code divides it among the atoms, and another division would give other shares.", "caution": "Some of these results are doubtful; see the notes after them.", "zero_of_the_shifts": "The blank only adds HfO₂ to HfO₂, which should shift nothing, yet its vacuum step lies 0.26 ± 0.05 V from that of the stack with no layer, for an unknown cause. So the zero of these shifts is unsure by about that much, and those from the blank were mostly more negative than the measured ones.", "threshold_shift_of_all_cells_V": {"mean": -0.549, "standard_error": 0.068, "cells": 128, "mean_from_the_stack_with_no_layer": -0.284}, "r2SCAN": {"vacuum_step_hafnia_less_silica_eV": -1.984, "slab_gap_eV": 3.635, "highest_filled_state_shares": {"Si": 0.02, "O": 0.95, "Hf": 0.01, "Dy": 0.01, "Pr": 0.0}, "lowest_empty_state_shares": {"Si": 0.0, "O": 0.39, "Hf": 0.61, "Dy": 0.0, "Pr": 0.0}, "threshold_shift_V": 0.118, "largest_force_left_eV_per_angstrom": 0.078, "dopants": {"Dy": {"effective_coordination_number": 4.89, "oxygen_bond_angstrom": 2.247, "share_of_its_oxygens_on_Si": 0.47, "share_of_its_oxygens_on_Hf": 0.47}, "Pr": {"effective_coordination_number": 5.82, "oxygen_bond_angstrom": 2.439, "share_of_its_oxygens_on_Si": 0.68, "share_of_its_oxygens_on_Hf": 0.26}}, "Si_O_Si_bridges": 39, "oxygens_on_one_Si": 18, "O_O_bonds": 0}, "structure_from_the_learned_potentials": {"cell_angstrom": [10.5, 10.5, 29.0], "elements": "Si O O O O Si O Si O O O O O O O O Si O O O O Si Si O Si Si Si Si O O O O O O O O O Si O O O Si Si O O O Si O Si Si Si Si O O Si O O O O O O O Si Si O O Si Si O Si O O O O O O O Hf O O O O O O Hf Hf Hf Hf Hf Hf Hf O O Hf Hf Hf Hf Hf Hf Hf Hf Hf Hf O O O O O Hf O O O Hf O O Hf O O O O O O O O O O O O O Hf O O Hf O O O O O Hf O O O O O O O Dy Dy Pr O O Pr O O O Dy O O Pr O O O Pr Dy", "tags": "00000110011001011111111110001000100000011011111001110100100101001111111022111212111212111222212111111221221221112122111222122212221122221112211211111111111111111111", "positions_angstrom": [[9.438, 1.567, 7.229], [3.667, 6.087, 7.388], [10.252, 8.343, 5.608], [7.912, 2.169, 7.382], [0.241, 3.894, 8.51], [3.401, 6.699, 15.657], [4.778, 6.96, 16.646], [0.986, 3.529, 7.137], [6.335, 0.138, 7.143], [6.656, 5.722, 14.351], [2.569, 1.752, 12.68], [3.45, 8.221, 8.912], [4.907, 9.695, 5.252], [1.424, 2.328, 10.359], [9.073, 8.654, 8.108], [2.692, 4.27, 11.622], [1.376, 5.215, 12.068], [3.97, 2.303, 10.502], [0.253, 5.093, 10.889], [3.849, 9.038, 11.938], [5.694, 10.177, 13.778], [7.902, 8.251, 11.927], [7.905, 3.379, 11.293], [2.085, 6.689, 11.967], [9.903, 4.825, 9.537], [6.342, 1.71, 7.499], [2.511, 9.424, 8.322], [1.383, 8.343, 5.812], [0.825, 9.262, 13.771], [2.467, 2.821, 7.259], [5.47, 8.047, 7.192], [5.261, 2.635, 6.682], [6.302, 3.109, 11.24], [9.355, 0.16, 6.448], [1.267, 4.969, 6.463], [10.402, 2.577, 6.373], [9.43, 6.233, 8.848], [3.481, 10.419, 5.663], [10.253, 1.352, 8.623], [1.829, 10.323, 9.502], [5.132, 6.54, 9.535], [2.72, 5.62, 6.142], [3.935, 10.197, 16.842], [8.578, 3.955, 9.943], [6.014, 1.791, 9.052], [5.68, 0.418, 11.252], [2.667, 2.646, 11.371], [7.583, 8.795, 5.863], [6.082, 9.27, 6.328], [5.499, 1.867, 10.549], [5.263, 9.748, 12.303], [9.422, 7.754, 9.414], [2.229, 6.995, 5.378], [0.046, 0.346, 11.247], [9.071, 9.065, 6.519], [2.196, 9.582, 5.093], [0.862, 4.759, 13.499], [1.453, 8.596, 7.418], [3.56, 4.339, 5.475], [8.112, 7.83, 10.41], [3.37, 10.364, 7.304], [0.188, 8.176, 10.269], [4.518, 7.212, 8.201], [3.714, 2.834, 6.162], [8.506, 1.896, 11.572], [9.013, 5.024, 14.815], [9.264, 0.648, 12.284], [8.103, 5.585, 13.621], [1.663, 2.653, 16.217], [0.704, 0.987, 9.871], [5.435, 9.943, 16.379], [3.457, 1.497, 5.232], [0.279, 9.899, 21.88], [3.783, 2.126, 22.088], [7.286, 3.523, 18.352], [9.042, 3.457, 20.21], [3.756, 9.063, 18.125], [7.282, 0.653, 23.469], [5.542, 3.474, 20.219], [7.278, 9.899, 21.882], [3.83, 1.02, 17.86], [3.456, 6.479, 18.912], [3.829, 3.481, 18.275], [5.53, 7.06, 23.9], [7.259, 4.868, 19.802], [3.781, 0.652, 23.468], [9.05, 2.223, 18.367], [7.301, 10.104, 19.687], [1.994, 7.749, 18.348], [2.03, 8.49, 22.365], [9.03, 3.244, 22.384], [9.028, 4.618, 23.854], [2.031, 1.803, 23.904], [9.036, 7.392, 18.443], [5.53, 8.49, 22.364], [0.253, 10.218, 19.691], [1.952, 2.39, 18.146], [5.584, 2.266, 18.263], [5.499, 7.399, 18.544], [3.888, 4.738, 19.815], [3.771, 10.281, 19.834], [7.279, 5.91, 23.479], [3.779, 5.91, 23.479], [2.164, 7.652, 16.324], [9.029, 7.059, 23.9], [5.528, 9.864, 23.832], [5.431, 8.745, 20.191], [2.028, 4.618, 23.853], [5.531, 3.242, 22.385], [2.087, 0.912, 19.804], [7.262, 8.571, 18.338], [8.442, 9.734, 12.267], [0.28, 5.909, 23.478], [5.962, 2.637, 16.319], [3.778, 4.65, 21.9], [0.281, 0.653, 23.468], [0.263, 1.11, 18.113], [4.037, 7.164, 14.234], [0.186, 8.909, 18.043], [0.279, 4.651, 21.898], [5.53, 4.618, 23.853], [7.28, 4.652, 21.898], [2.03, 8.838, 20.153], [0.28, 2.128, 22.089], [9.033, 9.862, 23.833], [2.029, 7.059, 23.898], [5.539, 0.781, 19.808], [3.78, 7.374, 22.083], [0.279, 7.373, 22.081], [9.03, 8.489, 22.365], [8.923, 5.997, 19.914], [7.184, 6.104, 17.968], [2.032, 3.242, 22.385], [9.031, 1.802, 23.906], [7.28, 7.373, 22.082], [7.282, 2.128, 22.09], [2.012, 3.796, 20.16], [7.374, 0.935, 18.03], [0.151, 4.78, 19.848], [5.533, 1.802, 23.907], [2.031, 9.865, 23.833], [0.678, 6.474, 19.034], [9.106, 8.746, 20.172], [3.775, 9.898, 21.88], [9.572, 1.076, 13.787], [8.096, 4.521, 12.406], [7.344, 4.398, 16.256], [1.555, 8.832, 11.814], [6.221, 8.107, 14.998], [9.011, 0.759, 19.934], [2.697, 5.275, 15.763], [4.416, 6.556, 11.709], [0.25, 3.72, 18.156], [9.805, 6.707, 16.717], [2.69, 10.276, 15.88], [10.433, 8.515, 15.627], [5.601, 6.003, 19.998], [8.814, 2.657, 16.391], [7.433, 0.842, 15.457], [8.431, 7.122, 13.016], [6.258, 8.321, 12.148], [8.357, 9.22, 15.554], [1.427, 1.09, 14.481], [0.634, 4.629, 15.674]]}, "structure_after_r2SCAN": {"cell_angstrom": [10.5, 10.5, 29.0], "elements": "Si O O O O Si O Si O O O O O O O O Si O O O O Si Si O Si Si Si Si O O O O O O O O O Si O O O Si Si O O O Si O Si Si Si Si O O Si O O O O O O O Si Si O O Si Si O Si O O O O O O O Hf O O O O O O Hf Hf Hf Hf Hf Hf Hf O O Hf Hf Hf Hf Hf Hf Hf Hf Hf Hf O O O O O Hf O O O Hf O O Hf O O O O O O O O O O O O O Hf O O Hf O O O O O Hf O O O O O O O Dy Dy Pr O O Pr O O O Dy O O Pr O O O Pr Dy", "tags": "00000110011001011111111110001000100000011011111001110100100101001111111022111212111212111222212111111221221221112122111222122212221122221112211211111111111111111111", "positions_angstrom": [[9.438, 1.567, 7.229], [3.667, 6.087, 7.388], [10.252, 8.343, 5.608], [7.912, 2.169, 7.382], [0.241, 3.894, 8.51], [3.26, 6.904, 15.47], [4.636, 7.18, 16.446], [0.986, 3.529, 7.137], [6.335, 0.138, 7.143], [6.556, 5.911, 14.124], [2.733, 1.855, 12.54], [3.45, 8.221, 8.912], [4.907, 9.695, 5.252], [1.433, 2.367, 10.301], [9.073, 8.654, 8.108], [2.705, 4.368, 11.476], [1.342, 5.206, 11.991], [3.971, 2.438, 10.28], [0.188, 5.071, 10.861], [3.781, 9.08, 11.825], [5.618, 10.288, 13.658], [7.824, 8.365, 11.809], [7.853, 3.459, 11.209], [1.971, 6.712, 11.975], [9.864, 4.815, 9.497], [6.342, 1.71, 7.499], [2.511, 9.424, 8.322], [1.383, 8.343, 5.812], [0.748, 9.435, 13.621], [2.467, 2.821, 7.259], [5.47, 8.047, 7.192], [5.261, 2.635, 6.682], [6.26, 3.134, 11.254], [9.355, 0.16, 6.448], [1.267, 4.969, 6.463], [10.402, 2.577, 6.373], [9.43, 6.233, 8.848], [3.481, 10.419, 5.663], [10.253, 1.352, 8.623], [1.818, 10.318, 9.51], [5.137, 6.546, 9.527], [2.72, 5.62, 6.142], [3.846, 10.426, 16.596], [8.508, 3.97, 9.833], [6.104, 1.822, 9.052], [5.566, 0.472, 11.148], [2.716, 2.74, 11.226], [7.583, 8.795, 5.863], [6.082, 9.27, 6.328], [5.466, 1.937, 10.484], [5.172, 9.813, 12.197], [9.367, 7.749, 9.402], [2.229, 6.995, 5.378], [0.047, 0.434, 11.25], [9.071, 9.065, 6.519], [2.196, 9.582, 5.093], [0.857, 4.587, 13.374], [1.453, 8.596, 7.418], [3.56, 4.339, 5.475], [8.005, 7.863, 10.318], [3.37, 10.364, 7.304], [0.087, 8.206, 10.294], [4.518, 7.212, 8.201], [3.714, 2.834, 6.162], [8.512, 2.015, 11.537], [8.927, 5.203, 14.629], [9.216, 0.728, 12.216], [8.027, 5.758, 13.436], [1.518, 2.802, 15.988], [0.716, 1.014, 9.854], [5.37, 10.158, 16.227], [3.457, 1.497, 5.232], [0.132, 10.2, 21.612], [3.636, 2.426, 21.82], [7.133, 3.757, 18.101], [8.9, 3.734, 19.943], [3.609, 9.308, 17.873], [7.134, 0.953, 23.201], [5.394, 3.748, 19.958], [7.13, 10.199, 21.614], [3.689, 1.253, 17.604], [3.292, 6.743, 18.691], [3.684, 3.727, 18.02], [5.382, 7.36, 23.632], [7.107, 5.132, 19.527], [3.634, 0.952, 23.199], [8.904, 2.475, 18.119], [7.157, 10.366, 19.422], [1.845, 8.008, 18.098], [1.883, 8.791, 22.096], [8.883, 3.544, 22.116], [8.881, 4.918, 23.585], [1.884, 2.103, 23.636], [8.895, 7.639, 18.188], [5.383, 8.79, 22.096], [0.104, 10.476, 19.432], [1.818, 2.625, 17.91], [5.429, 2.519, 18.0], [5.351, 7.658, 18.315], [3.736, 4.999, 19.549], [3.63, 10.545, 19.567], [7.132, 6.21, 23.211], [3.632, 6.21, 23.21], [2.038, 7.889, 16.09], [8.882, 7.359, 23.631], [5.381, 10.164, 23.563], [5.271, 9.024, 19.941], [1.881, 4.918, 23.585], [5.384, 3.542, 22.117], [1.953, 1.185, 19.554], [7.115, 8.807, 18.122], [8.338, 9.863, 12.097], [0.132, 6.209, 23.209], [5.816, 2.859, 16.064], [3.631, 4.95, 21.631], [0.134, 0.953, 23.199], [0.115, 1.368, 17.895], [3.933, 7.309, 14.055], [0.046, 9.177, 17.769], [0.132, 4.951, 21.63], [5.382, 4.918, 23.585], [7.133, 4.952, 21.63], [1.883, 9.119, 19.894], [0.133, 2.428, 21.821], [8.886, 10.163, 23.564], [1.882, 7.359, 23.63], [5.401, 1.05, 19.543], [3.633, 7.674, 21.814], [0.132, 7.673, 21.813], [8.883, 8.789, 22.096], [8.77, 6.253, 19.65], [7.031, 6.342, 17.701], [1.885, 3.542, 22.116], [8.884, 2.102, 23.638], [7.132, 7.673, 21.813], [7.135, 2.428, 21.822], [1.866, 4.063, 19.908], [7.248, 1.169, 17.771], [0.008, 5.047, 19.576], [5.386, 2.102, 23.638], [1.884, 10.165, 23.564], [0.524, 6.766, 18.833], [8.976, 9.021, 19.913], [3.628, 10.198, 21.611], [9.477, 1.115, 13.744], [8.016, 4.686, 12.238], [7.201, 4.603, 16.01], [1.512, 8.865, 11.744], [6.126, 8.265, 14.849], [8.857, 1.026, 19.692], [2.551, 5.487, 15.631], [4.328, 6.614, 11.682], [0.127, 3.982, 17.885], [9.688, 6.912, 16.51], [2.663, 10.488, 15.571], [10.264, 8.739, 15.411], [5.452, 6.266, 19.75], [8.664, 2.889, 16.157], [7.29, 1.019, 15.278], [8.423, 7.29, 12.906], [6.187, 8.401, 12.093], [8.19, 9.363, 15.4], [1.384, 1.286, 14.215], [0.505, 4.771, 15.514]]}, "notes_on_the_results": {"known_limit": "Where our DFT code holds a lanthanide's 4f shell in the core, it uses pslibrary's PAW files with an added f projector. That projector was set by agreement with VASP, so a repeat in VASP isn't wholly independent. "}, "run_times": ["melt and quench of 2 cells with the learned potential PET-MAD, 64 runs (164 atoms): 3,172 to 6,674 s each on 4 vCPUs (AMD EPYC, Intel Xeon).", "r²SCAN relaxation in our DFT code, 128 runs (164 atoms): 151 to 1,107 s each on 16 vCPUs (AMD EPYC, Intel Xeon).", "HSE06 single point in our DFT code, 4 runs (164 atoms): 592 to 872 s each on 16 vCPUs (AMD EPYC, Intel Xeon)."]}